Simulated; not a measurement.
{"formula": "AgI", "space_group": "F-43m", "property": "Pockels effect", "method": {"name": "r²SCAN perturbation theory for χ⁽²⁾, the Raman tensors and the Born charges, and r²SCAN+rVV10 finite displacements for the vibrations at Γ, in a clamped cell at 0 K and at low optical frequency", "program": "The DFT code, with our own scripts for combining those by Veithen, Gonze and Ghosez's formula", "known_error": "In our tests on ten bulk crystals with gaps over 1.5 eV in r²SCAN, a main entry was typically 16% from the measured one and 0.6 to 1.3 times it, but three or four times off against films of AlN and GaN, and other entries were rougher."}, "notes": ["r is in Voigt's notation, with x, y and z along a, b and c. Symmetry gives the entries that aren't listed, and all change sign in the inverted crystal.", "Each largest value is over all polarisations of the light and directions of the field. The field's sense, which isn't given, is the one that makes r positive, and its parts' signs follow that.", "A field E changes the refractive index n by −n³rE/2.", "A direction in square brackets is a lattice vector's.", "The values leave out spin–orbit coupling.", "The remaining notes are on the crystal's structure and ground state.", "A real form can lie above another if it is made at high pressure or temperature. DFT can also misrank two forms, as r²SCAN puts rutile above anatase, and hcp Co above bcc.", "r²SCAN+rVV10 puts Cu's and Ag's filled d levels too high, so such a compound's gap is typically 1 to 2 eV too narrow, and can close.", "With spin–orbit coupling a gap in r²SCAN+rVV10 is usually too narrow, so it needn't be nearer the real one than the gap without."], "values": {"largest_r_pm_per_V": 4.88, "largest_n3r_pm_per_V": 49.9, "largest_n3r_over_the_permittivity_along_the_field_pm_per_V": 7.86, "of_the_largest_r": {"light_polarised": "along [111]", "field": "along [111]", "electrons_part_pm_per_V": 1.18, "ions_part_pm_per_V": 3.7, "clamped_permittivity_along_the_field": 6.35, "vibrations_that_give_most": [{"frequency_cm-1": 104, "part_pm_per_V": 3.7, "kinetic_energy": "54% on Ag and 46% on I"}]}, "r_pm_per_V": {"r41": -4.23}, "electrons_parts_pm_per_V": {"r41": -1.02}, "ions_parts_pm_per_V": {"r41": -3.21}, "refractive_index": 2.171}, "measured": ["Measured: refractive index 2.22 (sphalerite, at 589 nm)."], "structure": {"cell": {"a": 6.518}, "sites": [["Ag", "4a", 0, 0, 0], ["I", "4c", 0.25, 0.25, 0.25]], "relaxed_in": "r²SCAN+rVV10", "starting_structure": "a measured one from the Crystallography Open Database"}, "ground_state": {"method": "r²SCAN+rVV10", "program": "dft", "energy_above_hull_meV_per_atom": 22, "magnetic_order": "none"}, "notes_on_the_results": {"notes": ["The electrons' response keeps r²SCAN's own gap, which is about 1.8 eV on its k-mesh, though a mesh can miss the band edges. The cell is clamped, as above its acoustic resonances, so the part that a piezoelectric strain adds is left out.", "The product n³r is largest for about the same light and field as r.", "The ratio of n³r to the clamped permittivity along the field is largest for about the same light and field as r.", "The remaining notes are on the crystal's structure and ground state.", "The crystal lies 22 meV per atom above another structure of this formula, one from the Materials Project in space group P6_3mc."]}, "run_times": {"this_property": ["r²SCAN DFPT Raman tensors and χ⁽²⁾ with their ground state (2 atoms, 5×5×5 k-mesh, 8×8×8 k-mesh for the density and further k-points of its own for the field's response): 27 s on 16 vCPUs (Intel Xeon).", "r²SCAN+rVV10 finite-difference Γ-point phonons with their ground state (2 atoms, 6×6×6 k-mesh): 13 s on 4 vCPUs (AMD EPYC).", "r²SCAN DFPT permittivity and Born charges with their ground state (2 atoms, 6×6×6 k-mesh, 8×8×8 k-mesh for the density and further k-points of its own for the field's response): 17 s on 4 vCPUs (AMD EPYC).", "Together these used 9.2 vCPU-minutes."]}}